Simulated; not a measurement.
{"formula": "ZnS", "space_group": "P6_3mc", "property": "orbital make-up of the electronic states", "method": {"name": "r²SCAN, with Löwdin's projections of the states", "program": "our DFT code", "known_error": "In our tests on 61 crystals, our DFT code and VASP agreed within 0.05 eV on a centre and 1 point on a share nine times in ten, but another choice of orbitals often changes a share by 10 to 60% of itself, and typically moves a centre by 0.1 eV, or by 0.3 for an early metal's d and 0.7 for a metal's p."}, "notes": ["Our DFT code projects the states on free atoms' orbitals, made orthogonal by Löwdin's method, and our own script averages over energy, so counts and shares are approximate.", "A shell's centre is the mean energy of the middle 80% of its filled states, over all its element's atoms, and its marks are the means around their 10% and 90% points. Its count includes its share of the bonds, so a formally empty shell has one too.", "In our tests against measurement (in arXiv:1505.05245 and arXiv:2007.11150), r²SCAN put the d states of Zn and Cd 1.6 to 3.2 eV too high.", "Energies are from the valence-band top, and states are counted down to −17 eV. A shell may have gaps between its marks, so its centre is a mean and needn't be a level. Weight in a distant band can pull a mark far out, and the centre too.", "The shares of the highest filled and the lowest empty state are means over any states that are degenerate with them. Those within 0.3 eV can differ, since a flatter band nearby can outweigh that state.", "The remaining notes are on the crystal's structure and ground state.", "The gap in r²SCAN is typically 20 to 30% too narrow, by our tests."], "caution": "Some of these results are doubtful; see the notes after them.", "structure": {"cell": {"a": 3.811, "c": 62.244}, "sites": [["Zn", "2a", 0, 0, 0], ["Zn", "2a", 0, 0, 0.15], ["Zn", "2a", 0, 0, 0.2999], ["Zn", "2b", "1/3", "2/3", 0.05], ["Zn", "2b", "1/3", "2/3", 0.1999], ["Zn", "2b", "1/3", "2/3", 0.3499], ["Zn", "2b", "1/3", "2/3", 0.45], ["Zn", "2b", "1/3", "2/3", 0.6], ["Zn", "2b", "1/3", "2/3", 0.7499], ["Zn", "2b", "1/3", "2/3", 0.9], ["S", "2a", 0, 0, 0.0375], ["S", "2a", 0, 0, 0.1874], ["S", "2a", 0, 0, 0.3374], ["S", "2b", "1/3", "2/3", 0.0875], ["S", "2b", "1/3", "2/3", 0.2374], ["S", "2b", "1/3", "2/3", 0.3874], ["S", "2b", "1/3", "2/3", 0.4875], ["S", "2b", "1/3", "2/3", 0.6375], ["S", "2b", "1/3", "2/3", 0.7874], ["S", "2b", "1/3", "2/3", 0.9375]], "relaxed_in": "r²SCAN", "starting_structure": "a calculated one from the Materials Project"}, "values": {"filled_shells": {"Zn 3d": {"electrons_per_atom": 10.0, "centre_eV": -6.13, "lower_mark_eV": -6.5, "upper_mark_eV": -5.2}, "S 3p": {"electrons_per_atom": 5.2, "centre_eV": -2.62, "lower_mark_eV": -5.8, "upper_mark_eV": -0.8}}, "shares_within_0.3_eV_of_the_valence_band_top_percent": {"S 3p": 88, "Zn 3d": 10, "the rest": 2}, "shares_within_0.3_eV_of_the_conduction_band_bottom_percent": {"S 3p": 5, "the rest": 95}, "shares_of_the_highest_filled_state_percent": {"S 3p": 89, "Zn 3d": 10, "the rest": 1}, "shares_of_the_lowest_empty_state_percent": {"the rest": 100}}, "ground_state": {"method": "r²SCAN", "program": "our DFT code", "energy_above_hull_meV_per_atom": 0, "magnetic_order": "none"}, "notes_on_the_results": {"notes": ["The rest of the states lies in shells that aren't named, such as most elements' outer s, or in no orbital, as between the atoms. At the conduction-band bottom it is so large that the named shells are a poor description. Most metals' empty p shells aren't projected on, so their neighbours' counts and shares take in part of that weight."]}, "run_times": {"this_property": ["Our DFT code, r²SCAN single point with density of states (40 atoms, 192 k-points, 867-point k-mesh for the density of states): 3.7 min on 16 vCPUs (AMD EPYC)."]}}